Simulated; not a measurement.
{"formula": "C11H11NO3", "space_group": "P-1", "property": "Bader charges", "method": {"name": "r²SCAN+rVV10, with Bader's analysis of the density", "program": "our DFT code", "known_error": "In our tests on over 100 crystals, our DFT code's and VASP's mean charges of an element differed by 0.01 e in the median, and by about 0.3 e at most, in perchlorates, where our DFT code's match a calculation with all the electrons."}, "notes": ["Sites are numbered by element in the order of the structure's list, and are given only where an element's atoms differ by 0.05 e or more.", "A Bader charge is not an oxidation state: in a salt it's usually smaller, and in an alloy it also counts how the atoms share the space.", "Our own script averages the atoms' charges, and gives any maximum of the density on a bond between two like atoms of a non-metal or metalloid to those atoms.", "The remaining notes are on the crystal's structure and ground state.", "In a crystal of molecules, the gap in r²SCAN+rVV10 was typically 35 to 45% narrower than by G₀W₀ in our tests."], "values": {"mean_charges_e": {"C": 0.35, "H": 0.1, "O": -1.21, "N": -1.34}, "charges_of_unlike_sites_e": {"C1": 0.49, "C2": 1.6, "C3": 0.36, "C4": -0.03, "C5": -0.03, "C6": 1.39, "C7": 0.08, "C8": 0.02, "C9": 0.01, "C10": -0.02, "C11": -0.02, "H1": 0.02, "H2": 0.06, "H3": 0.06, "H4": 0.02, "H5": 0.05, "H6": 0.53, "H7": 0.1, "H8": 0.15, "H9": 0.04, "H10": 0.01, "H11": 0.1, "O1": -1.13, "O2": -1.23, "O3": -1.27}, "mean_basin_volumes_Å3": {"C": 8.9, "H": 6.3, "O": 17.1, "N": 13.3}}, "structure": {"cell": {"a": 5.586, "b": 8.877, "c": 10.276, "alpha": 102.25, "beta": 102.64, "gamma": 100.64}, "sites": [["C", "2i", 0.0043, 0.2407, 0.0075], ["C", "2i", 0.055, 0.4384, 0.7429], ["C", "2i", 0.0504, 0.7132, 0.1204], ["C", "2i", 0.0904, 0.1266, 0.2393], ["C", "2i", 0.1016, 0.7978, 0.4564], ["C", "2i", 0.1574, 0.9207, 0.8535], ["C", "2i", 0.1798, 0.6903, 0.3424], ["C", "2i", 0.2411, 0.2881, 0.0987], ["C", "2i", 0.2378, 0.7734, 0.2369], ["C", "2i", 0.2827, 0.2265, 0.2147], ["C", "2i", 0.3874, 0.6188, 0.4086], ["H", "2i", 0.0538, 0.1536, 0.5876], ["H", "2i", 0.044, 0.729, 0.5256], ["H", "2i", 0.1181, 0.0773, 0.3275], ["H", "2i", 0.2628, 0.8962, 0.5172], ["H", "2i", 0.3153, 0.5472, 0.4722], ["H", "2i", 0.3628, 0.9006, 0.0381], ["H", "2i", 0.3928, 0.3661, 0.078], ["H", "2i", 0.3999, 0.8701, 0.2535], ["H", "2i", 0.4529, 0.5451, 0.3315], ["H", "2i", 0.4516, 0.2862, 0.5249], ["H", "2i", 0.4714, 0.2593, 0.2838], ["O", "2i", 0.1329, 0.4126, 0.8708], ["O", "2i", 0.17, 0.5464, 0.7109], ["O", "2i", 0.3422, 0.0119, 0.838], ["N", "2i", 0.1853, 0.8604, 0.9677]], "relaxed_in": "r²SCAN+rVV10", "starting_structure": "a measured one from the Crystallography Open Database"}, "ground_state": {"method": "r²SCAN+rVV10", "program": "our DFT code", "energy_above_hull_meV_per_atom": 193, "magnetic_order": "none"}, "run_times": {"this_property": ["Our DFT code, r²SCAN+rVV10 single point with Bader charges (52 atoms, 96 k-points): 28 s on 16 vCPUs (AMD EPYC)."]}}